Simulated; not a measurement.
{"formula": "Ni2Pt3", "space_group": "P-1", "property": "electric field gradients and quadrupole couplings", "method": {"name": "r²SCAN", "program": "our DFT code", "known_error": "These runs use our DFT code's usual PAW data, as the ground state did."}, "notes": ["The gradients are for atoms at rest. Vzz is the tensor's principal value of largest size. A coupling is the size of eQVzz/h, for the isotope's tabulated quadrupole moment Q (Stone, IAEA, INDC(NDS)-0833, 2021). A site's number counts its element's sites in the structure's order.", "Spin–orbit coupling is left out, which can move the gradients at and beside Pt. In our tests it moved some heavy elements' by next to nothing, and Bi's in Bi₂Se₃ by over half.", "The gradients are those of the magnetic state, whose order, uneven filling of the orbitals or slight distortion can give a site a gradient or an asymmetry that the structure's symmetry forbids. Where it makes a site's atoms differ, the largest is given. An NQR line leaves out the hyperfine field of that order, which would split it.", "The remaining notes are on the crystal's structure and ground state.", "r²SCAN can give a metal moments that are too large, or that the real one lacks, and can choose the wrong order."], "caution": "Some of these results are doubtful; see the notes after them.", "values": {"sites": {"Ni1": {"Vzz_1e21_V_per_m2": 2.24, "asymmetry": 0.35, "isotope": "61Ni", "quadrupole_coupling_size_MHz": 8.78, "highest_NQR_line_MHz": 4.48}, "Ni2": {"Vzz_1e21_V_per_m2": 1.74, "asymmetry": 0.31, "isotope": "61Ni", "quadrupole_coupling_size_MHz": 6.82, "highest_NQR_line_MHz": 3.46}, "Pt1": {"Vzz_1e21_V_per_m2": -4.85, "asymmetry": 0.88, "Vzz_axis": "at 75° to its shortest bond (to Ni)"}, "Pt2": {"Vzz_1e21_V_per_m2": -3.07, "asymmetry": 0.53, "Vzz_axis": "at 71° to its shortest bond (to Ni)"}, "Pt3": {"Vzz_1e21_V_per_m2": 2.84, "asymmetry": 0.57, "Vzz_axis": "at 24° to its shortest bond (to Ni)"}}}, "structure": {"cell": {"a": 4.651, "b": 4.658, "c": 7.056, "alpha": 71.27, "beta": 71.46, "gamma": 81.29}, "sites": [["Ni", "2i", 0.2445, 0.2522, 0.2535], ["Ni", "2i", 0.2464, 0.6447, 0.4488], ["Pt", "2i", 0.2426, 0.054, 0.6356], ["Pt", "2i", 0.2504, 0.8473, 0.0574], ["Pt", "2i", 0.2602, 0.4597, 0.8361]], "relaxed_in": "r²SCAN", "starting_structure": "a calculated one from the Alexandria database"}, "ground_state": {"method": "r²SCAN", "program": "our DFT code", "energy_above_hull_meV_per_atom": 40, "magnetic_order": "ferromagnetic"}, "notes_on_the_results": {"notes": ["By Löwdin's projections in our DFT code, Pt1's d orbitals hold 9.02 electrons, and dxy + dx²−y² − (dxz + dyz)/2 − dz² is +0.07, with z along the axis of Vzz; Pt2's d orbitals hold 9.00 electrons, and dxy + dx²−y² − (dxz + dyz)/2 − dz² is +0.04, with z along the axis of Vzz; Pt3's d orbitals hold 9.01 electrons, and dxy + dx²−y² − (dxz + dyz)/2 − dz² is −0.04, with z along the axis of Vzz. These counts move charge from anions to cations, so they compare only between sites with like neighbours, and to about 0.03 electron. A positive imbalance makes Vzz more positive, but uneven p orbitals, which aren't counted, often outweigh it.", "The gradient at Pt1, Pt2 and Pt3 is what is left of large parts that cancel.", "The gradient at Ni1 and Ni2 is less sure than the known error says. In our repeats of gradients over 0.3 × 10²¹ V/m² that passed our other checks, our DFT code's and VASP's sizes differed by over a quarter at 17 of 48 sites of Ni, against 4% of the sites of most other elements.", "At Ni1 and Ni2, a coarser mesh of k-points may change the gradient by up to a quarter, or by 0.04 × 10²¹ V/m² where it is small.", "We haven't compared a gradient at Pt1, Pt2 and Pt3 with measurement, so the known error doesn't cover it.", "Where the asymmetry is near 1, Vzz's sign and axis say little."]}, "run_times": {"this_property": ["Our DFT code, r²SCAN single point with electric field gradients (10 atoms, 3,220 k-points, spin-polarised): 3.8 min on 60 vCPUs (Intel Xeon).", "Our DFT code, r²SCAN single point with electric field gradients on a coarser k-mesh as a check (10 atoms, 1,632 k-points, spin-polarised): 5.7 min on 16 vCPUs (Intel Xeon).", "Our DFT code, r²SCAN single point (10 atoms, 672 k-points, spin-polarised): 2.8 min on 16 vCPUs (AMD EPYC).", "Together these used 6.0 vCPU-hours."]}}